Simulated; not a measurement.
{"material": "Na(110) on V-ended V₃Si(111) (A15 structure)", "family": "metal films on silicides and a germanide", "design": {"metal": "Na(110)", "substrate": "V3Si(111):V"}, "interface": "Na(110) on V-ended V₃Si(111) (A15 structure)", "metal_structure": "bcc", "model": "A clean film on a clean face, at 0 K. It is strained to a common cell with at least six of its atoms to a layer, and never to a smaller one or a multiple of that, even where the two lattices match, so it usually meets the face at many different sites. The work of adhesion is the work to part them, or twice the metal's surface energy if that is less. The contact angle follows from it by the Young–Dupré equation.", "method": "r²SCAN+rVV10 with PAW at 450 eV, in the DFT code. The learned potential PET-MAD searched for the face's reconstruction and the film's placing, and DFT relaxed the lowest that it found, with the ceramic's lower half held and the film's outer layers rigid. There is no dipole correction. Each material's crystal and surface energy, and an insulator's band edges, were calculated once beforehand, and aren't among this design's timed runs.", "check_against_measurements": {"summary": "No measurement of wetting was found for these crystals, so the values are unchecked. On insulating oxides and halides, the same method's changes were 0.73 J/m² off, against 0.84 for predicting none.", "properties": {}}, "warnings": ["This face's ending names its highest atoms, or an ionic crystal's highest cation, which needn't make up its whole outer plane."], "caution": "Some of these results are doubtful; see the notes after them.", "work_of_adhesion_J_per_m2": 0.53, "work_to_part_J_per_m2": 1.33, "work_to_part_before_sides_relax_J_per_m2": 1.41, "work_to_part_by_PET_MAD_J_per_m2": 1.08, "given_back_as_sides_relax_J_per_m2": {"film": 0.06, "ceramic": 0.02}, "contact_angle_degrees": 0, "metal_surface_energy_J_per_m2": 0.26, "ceramic_surface_energy_mean_of_both_faces_J_per_m2": 2.97, "first_layer_above_highest_ceramic_atom_angstrom": 2.4, "first_layer_to_nearest_ceramic_atom": {"Na–V": {"least_angstrom": 3.03, "mean_angstrom": 3.18, "film_atoms": 10, "film_atoms_near_the_least": 10, "near_means_within_angstrom": 0.35}, "Na–Si": {"least_angstrom": 3.1, "mean_angstrom": 4.06, "film_atoms": 10, "film_atoms_near_the_least": 3, "near_means_within_angstrom": 0.35}}, "in_the_top_angstrom_of_a_cell_of_the_bare_face": "3 V and 1 Si", "area_angstrom2": 113.2, "film_principal_strains": [-0.0395, -0.0589], "angle_as_laid_between_film_shortest_in_plane_bond_and_face_shortest_repeat_degrees": 19.1, "k_mesh": [4, 2, 1], "crystals": ["V₃Si is indexed in Pm-3n, with a = 4.668 Å, as DFT relaxed it. It started from the Crystallography Open Database's entry 2300555, which PET-MAD relaxed first."], "structure_relaxed_by_PET_MAD": {"cell_angstrom": [[6.602, 0.0, 0.0], [3.301, 17.153, 0.0], [0.0, 0.0, 32.518]], "elements": ["V", "V", "V", "V", "V", "V", "V", "V", "V", "Si", "Si", "Si", "V", "V", "V", "V", "V", "V", "V", "V", "V", "Si", "Si", "Si", "V", "V", "V", "V", "V", "V", "V", "V", "V", "Si", "Si", "Si", "V", "V", "V", "V", "V", "V", "V", "V", "V", "Si", "Si", "Si", "V", "V", "V", "V", "V", "V", "V", "V", "V", "Si", "Si", "Si", "V", "V", "V", "V", "V", "V", "V", "V", "V", "Si", "Si", "Si", "V", "V", "V", "V", "V", "V", "V", "V", "V", "Si", "Si", "Si", "V", "V", "V", "V", "V", "V", "V", "V", "V", "Si", "Si", "Si", "Na", "Na", "Na", "Na", "Na", "Na", "Na", "Na", "Na", "Na", "Na", "Na", "Na", "Na", "Na", "Na", "Na", "Na", "Na", "Na", "Na", "Na", "Na", "Na", "Na", "Na", "Na", "Na", "Na", "Na", "Na", "Na", "Na", "Na", "Na", "Na", "Na", "Na", "Na", "Na"], "positions_angstrom": [[7.206, 13.83, 15.331], [0.566, 2.393, 15.311], [3.869, 8.126, 15.336], [5.1, 15.466, 15.32], [5.013, 3.986, 15.31], [8.444, 9.81, 15.311], [7.567, 16.432, 15.315], [7.467, 5.047, 15.304], [4.292, 10.75, 15.305], [3.319, 17.158, 14.661], [3.258, 5.727, 14.706], [6.631, 11.454, 14.633], [9.021, 14.735, 14.14], [2.369, 3.295, 14.153], [5.724, 9.017, 14.166], [4.976, 13.434, 14.128], [4.94, 1.981, 14.158], [1.658, 7.732, 14.119], [2.575, 11.88, 14.124], [2.555, 0.429, 14.116], [5.829, 6.151, 14.157], [6.616, 15.247, 13.324], [6.573, 3.81, 13.321], [3.324, 9.533, 13.321], [4.113, 15.695, 12.745], [4.074, 4.261, 12.764], [7.414, 9.97, 12.741], [4.942, 0.045, 12.751], [1.622, 5.753, 12.754], [4.948, 11.48, 12.742], [7.484, 12.87, 12.732], [0.862, 1.43, 12.744], [4.161, 7.132, 12.768], [3.311, 13.348, 12.063], [3.296, 1.912, 12.07], [6.597, 7.621, 12.073], [5.777, 16.698, 11.377], [5.764, 5.258, 11.379], [2.478, 10.979, 11.376], [8.274, 15.244, 11.372], [1.656, 3.809, 11.38], [4.974, 9.522, 11.375], [5.773, 13.81, 11.379], [5.758, 2.372, 11.378], [2.464, 8.09, 11.381], [-0.0, 0.002, 10.71], [3.295, 5.718, 10.717], [6.604, 11.436, 10.709], [4.126, 11.912, 10.025], [4.126, 0.476, 10.025], [7.427, 6.194, 10.025], [8.253, 13.341, 10.025], [1.65, 1.906, 10.025], [4.952, 7.624, 10.025], [4.126, 14.771, 10.025], [4.126, 3.335, 10.025], [7.427, 9.053, 10.025], [6.602, 15.247, 9.377], [6.602, 3.812, 9.377], [3.301, 9.53, 9.377], [5.755, 12.909, 8.697], [5.755, 1.474, 8.697], [2.454, 7.191, 8.697], [5.001, 17.15, 8.696], [5.001, 5.715, 8.696], [8.302, 11.433, 8.696], [9.051, 15.682, 8.696], [2.449, 4.247, 8.696], [5.75, 9.965, 8.696], [3.301, 13.341, 8.047], [3.301, 1.906, 8.047], [6.602, 7.624, 8.047], [7.509, 13.819, 7.311], [0.906, 2.384, 7.311], [4.208, 8.101, 7.311], [4.912, 15.176, 7.311], [4.912, 3.741, 7.311], [8.213, 9.459, 7.311], [7.386, 16.746, 7.31], [7.386, 5.311, 7.31], [4.085, 11.029, 7.31], [6.602, 0.0, 6.842], [3.301, 5.718, 6.842], [6.602, 11.436, 6.842], [9.188, 14.87, 6.089], [2.586, 3.434, 6.089], [5.887, 9.152, 6.089], [4.981, 13.197, 6.089], [4.981, 1.762, 6.089], [1.68, 7.479, 6.089], [2.335, 11.959, 6.088], [2.335, 0.524, 6.088], [5.636, 6.241, 6.088], [6.601, 15.247, 5.5], [6.601, 3.812, 5.5], [3.3, 9.529, 5.5], [4.921, 6.073, 17.655], [2.182, 4.353, 17.873], [5.738, 2.686, 18.145], [3.829, 9.588, 18.239], [7.524, 7.725, 17.345], [6.429, 14.905, 18.264], [3.386, 13.152, 17.158], [6.932, 11.352, 17.688], [6.082, 18.331, 17.331], [9.565, 16.47, 17.73], [6.709, 5.409, 20.87], [3.783, 3.747, 21.055], [0.899, 1.988, 21.009], [6.018, 8.792, 20.922], [3.012, 7.12, 20.88], [8.389, 13.985, 20.976], [5.278, 12.285, 20.917], [2.237, 10.602, 21.09], [7.714, 17.473, 20.927], [4.658, 15.783, 21.084], [4.863, 6.332, 24.042], [1.892, 4.617, 24.042], [5.523, 2.902, 24.042], [4.202, 9.763, 24.042], [7.834, 8.047, 24.042], [6.513, 14.909, 24.042], [3.542, 13.193, 24.042], [7.173, 11.478, 24.042], [5.853, 18.339, 24.042], [9.484, 16.624, 24.042], [6.678, 5.474, 27.018], [3.707, 3.759, 27.018], [0.736, 2.044, 27.018], [6.018, 8.905, 27.018], [3.047, 7.19, 27.018], [8.329, 14.051, 27.018], [5.358, 12.336, 27.018], [2.387, 10.62, 27.018], [7.669, 17.482, 27.018], [4.698, 15.766, 27.018]]}, "structure_relaxed_by_DFT": {"cell_angstrom": [[6.602, 0.0, 0.0], [3.301, 17.153, 0.0], [0.0, 0.0, 32.518]], "elements": ["V", "V", "V", "V", "V", "V", "V", "V", "V", "Si", "Si", "Si", "V", "V", "V", "V", "V", "V", "V", "V", "V", "Si", "Si", "Si", "V", "V", "V", "V", "V", "V", "V", "V", "V", "Si", "Si", "Si", "V", "V", "V", "V", "V", "V", "V", "V", "V", "Si", "Si", "Si", "V", "V", "V", "V", "V", "V", "V", "V", "V", "Si", "Si", "Si", "V", "V", "V", "V", "V", "V", "V", "V", "V", "Si", "Si", "Si", "V", "V", "V", "V", "V", "V", "V", "V", "V", "Si", "Si", "Si", "V", "V", "V", "V", "V", "V", "V", "V", "V", "Si", "Si", "Si", "Na", "Na", "Na", "Na", "Na", "Na", "Na", "Na", "Na", "Na", "Na", "Na", "Na", "Na", "Na", "Na", "Na", "Na", "Na", "Na", "Na", "Na", "Na", "Na", "Na", "Na", "Na", "Na", "Na", "Na", "Na", "Na", "Na", "Na", "Na", "Na", "Na", "Na", "Na", "Na"], "positions_angstrom": [[7.146, 13.834, 15.301], [0.495, 2.402, 15.314], [3.82, 8.147, 15.312], [5.141, 15.487, 15.298], [5.049, 4.003, 15.295], [8.462, 9.832, 15.291], [7.577, 16.373, 15.295], [7.47, 4.983, 15.306], [4.28, 10.709, 15.28], [3.316, 17.146, 14.62], [3.26, 5.718, 14.664], [6.615, 11.444, 14.605], [9.003, 14.722, 14.097], [2.358, 3.287, 14.117], [5.699, 9.008, 14.114], [4.973, 13.438, 14.081], [4.939, 1.979, 14.11], [1.663, 7.735, 14.085], [2.57, 11.862, 14.085], [2.558, 0.403, 14.074], [5.836, 6.132, 14.111], [6.614, 15.238, 13.283], [6.574, 3.805, 13.297], [3.314, 9.527, 13.283], [4.144, 15.691, 12.724], [4.11, 4.26, 12.747], [7.438, 9.969, 12.726], [4.923, 0.01, 12.73], [1.604, 5.717, 12.739], [4.925, 11.445, 12.721], [7.458, 12.889, 12.716], [0.843, 1.458, 12.731], [4.139, 7.157, 12.747], [3.306, 13.342, 12.044], [3.296, 1.91, 12.055], [6.596, 7.618, 12.056], [5.763, 16.704, 11.379], [5.755, 5.266, 11.382], [2.463, 10.984, 11.375], [8.286, 15.245, 11.374], [1.67, 3.812, 11.389], [4.984, 9.525, 11.377], [5.764, 13.791, 11.376], [5.754, 2.356, 11.38], [2.459, 8.072, 11.381], [0.001, 0.001, 10.705], [3.296, 5.715, 10.713], [6.604, 11.434, 10.703], [4.126, 11.912, 10.025], [4.126, 0.476, 10.025], [7.427, 6.194, 10.025], [8.253, 13.341, 10.025], [1.65, 1.906, 10.025], [4.952, 7.624, 10.025], [4.126, 14.771, 10.025], [4.126, 3.335, 10.025], [7.427, 9.053, 10.025], [6.602, 15.247, 9.377], [6.602, 3.812, 9.377], [3.301, 9.53, 9.377], [5.755, 12.909, 8.697], [5.755, 1.474, 8.697], [2.454, 7.191, 8.697], [5.001, 17.15, 8.696], [5.001, 5.715, 8.696], [8.302, 11.433, 8.696], [9.051, 15.682, 8.696], [2.449, 4.247, 8.696], [5.75, 9.965, 8.696], [3.301, 13.341, 8.047], [3.301, 1.906, 8.047], [6.602, 7.624, 8.047], [7.509, 13.819, 7.311], [0.906, 2.384, 7.311], [4.208, 8.101, 7.311], [4.912, 15.176, 7.311], [4.912, 3.741, 7.311], [8.213, 9.459, 7.311], [7.386, 16.746, 7.31], [7.386, 5.311, 7.31], [4.085, 11.029, 7.31], [6.602, 0.0, 6.842], [3.301, 5.718, 6.842], [6.602, 11.436, 6.842], [9.188, 14.87, 6.089], [2.586, 3.434, 6.089], [5.887, 9.152, 6.089], [4.981, 13.197, 6.089], [4.981, 1.762, 6.089], [1.68, 7.479, 6.089], [2.335, 11.959, 6.088], [2.335, 0.524, 6.088], [5.636, 6.241, 6.088], [6.601, 15.247, 5.5], [6.601, 3.812, 5.5], [3.3, 9.529, 5.5], [4.843, 6.149, 17.63], [2.195, 4.34, 17.956], [5.778, 2.894, 18.218], [3.652, 9.641, 18.233], [7.471, 7.704, 17.248], [6.504, 15.034, 18.234], [3.332, 13.244, 17.066], [6.805, 11.376, 17.699], [6.237, 18.473, 17.137], [9.75, 16.7, 17.726], [6.679, 5.405, 20.905], [3.748, 3.742, 21.11], [0.9, 1.926, 20.99], [6.019, 8.81, 20.863], [3.002, 7.121, 20.852], [8.385, 13.966, 20.926], [5.279, 12.292, 20.886], [2.248, 10.607, 21.154], [7.698, 17.478, 20.867], [4.661, 15.726, 21.117], [4.871, 6.325, 24.027], [1.9, 4.61, 24.027], [5.531, 2.894, 24.027], [4.21, 9.755, 24.027], [7.842, 8.04, 24.027], [6.521, 14.901, 24.027], [3.55, 13.186, 24.027], [7.181, 11.471, 24.027], [5.861, 18.332, 24.027], [9.492, 16.617, 24.027], [6.686, 5.467, 27.003], [3.715, 3.752, 27.003], [0.744, 2.037, 27.003], [6.026, 8.898, 27.003], [3.055, 7.182, 27.003], [8.337, 14.044, 27.003], [5.366, 12.328, 27.003], [2.395, 10.613, 27.003], [7.676, 17.474, 27.003], [4.706, 15.759, 27.003]]}, "work_of_adhesion_is_capped": "The calculated work to part is larger than the metal's own work of cohesion, so the work of adhesion is the latter. The work to part is the interface's, and a margin of under about 0.1 J/m² doesn't settle which would break first.", "notes_on_the_results": {"known_limit": "The work to part is the strained film's, while the metal's surface energy is the unstrained one. The contact angle, the cap on the work of adhesion and any interface energy therefore mix the two, and may be biased where the strain changes the film's area by over 5%, as it does in this cell. The size of that bias wasn't calculated. "}, "run_times": ["search of a film's placings with PET-MAD (136 atoms): 121 s on 16 vCPUs (AMD EPYC).", "r²SCAN+rVV10 relaxation of a slab, 5 runs (40 to 136 atoms): 39 to 474 s each on 16 vCPUs (AMD EPYC, Intel Xeon)."]}